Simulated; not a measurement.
{"film": "amorphous In–Ga–Zn oxide (In:Ga:Zn = 4:2:3)", "defect": "an oxygen vacancy", "method": "Plane-wave PAW DFT in VASP 6.6.1, with the potentials In_d, Ga_d_GW, Zn, O and H, at 450 eV, in a periodic amorphous cell of about 72 metal atoms, made self-consistent at the one k-point (¼, ¼, ¼). Each run begins with a rough one in PBEsol, which in a charged cell gives a BRMIX warning, as it starts from neutral atoms. Every run is a single point at a structure that r²SCAN relaxed in our DFT code, in a cell that a learned potential had quenched. A defect's structure is a minimum from a search about one site. It needn't be the lowest there, nor its charge the stable one. The cell has one defect for about 100 O, and a uniform background cancels any charge. Its O are matched to the perfect film's by the least movement, which also names any vacant site, and a distance from the defect is from the nearest of that site and its H. The O K edge is the absorption of X-rays by one O's 1s electron, in the dipole approximation, as the mean of three polarisations. The cell is made self-consistent, without spin, with a whole 1s electron or half of one taken from that O and from the cell, in the meta-GGA r²SCAN or LAK. With that density held, the empty levels are found at four special k-points. A line's energy is its level, plus the cost in total energy of the whole hole in the same functional, plus one constant for each method, which puts crystalline ZnO's highest peak at 537.6 eV, the median of seven published spectra, which span 1.1 eV. Lines are Gaussians, 1 eV wide at half height, and there are no vibrations or excitations of a second electron. Everything is for 528 to 548 eV. The edge is where the cross-section first reaches 0.25 Mb, the mean energy is weighted by it, and a peak is a maximum that stands out by 3% of the highest. An initial-state shift is the depth of r²SCAN's 1s level with no hole, less the mean in the perfect cell. For that, the levels of the half of the atoms that lie furthest from the defect are aligned with the perfect cell's. The O is the hydroxyl's, or at a vacancy the one within 4 Å whose level the vacancy changes most, up or down. It's compared with the O at the same site of the perfect film. A film's spectrum would be the mean over all its O. The initial-state shifts aren't corrected for the charged defect's periodic images or background. In, Ga and Zn count as bonded to O within 2.65, 2.35 and 2.5 Å, and to H within 2.45, 2.2 and 2.25, and H to O within 1.3.", "film's_making": "The film is modelled by 6 cubic, periodic and stoichiometric cells of 168 atoms, with no surface and no hydrogen of their own. A learned potential cooled each from a melt, at 10 K/ps from 1,900 to 700 K, at no pressure. 2 more of this film's cells were dropped for beginning to crystallise. r²SCAN relaxed the cells to zero pressure, though a cube keeps a shear stress of about 1 GPa, and aged them: it put a vacancy (neutral, and +2) or a proton at each O, or a hydride beside each metal atom, relaxed, undid that and relaxed again, and kept any form that was over 0.04 eV lower with no O–O or metal–metal bond. A wider search can still find lower ones. A sputtered or ALD film isn't made so, and its structure may differ.", "known_errors": "At three sites in r²SCAN with a whole hole, a 3×3×3 mesh in place of the four k-points changed the cross-section by 1% on average, and moved the edge and peaks by at most 0.1 eV, though a faint peak can come or go. No larger cell was tried, and no second code has repeated a spectrum.", "lab_check": "Six measured peaks of crystalline β-Ga₂O₃, In₂O₃ and Mg(OH)₂ were compared with our nearest ones. On the scale that we had fixed beforehand, from the highest peaks of ZnO and MgO, r²SCAN's with a whole hole were 1.0 eV off on average, or 30% of the peaks' spacing, which misses our bar of 15%. That matched different peaks of MgO, so after seeing the spectra we set the scale here on ZnO alone. On it the miss is 0.5 eV (15%) with a whole hole in either functional, which is no fresh test. Half a hole does as well on the oxides, but gives no separate first peak in the hydroxide. The heights weren't checked, and we found no measured spectrum of a film like these or of a defect.", "series": "O K edges: oxygen vacancies in amorphous In–Ga–Zn oxide (In:Ga:Zn = 4:2:3)", "cell": {"name": "cell 2, site 113", "atoms_with_no_defect": "In32 Ga16 Zn24 O96", "side_Å": 12.93, "film's_density_g/cm³": 6.04}, "charge": "+2", "metals_about_the_vacant_site_in_the_perfect_film": "In3", "atoms_within_4_Å_of_the_defect_or_described_below,_by_their_numbers_in_this_cell,_xyz_in_Å": "the vacant site: 0.00 0.00 0.00; O 94: 0.89 -1.89 -0.34; In 3: 0.27 -0.81 -2.14; In 15: 0.05 -1.31 1.99; O 141: -2.02 -0.80 1.48; In 14: -0.18 2.63 0.49; O 88: -1.80 1.96 -0.77; O 109: 1.83 2.11 0.61; O 87: 2.06 -0.74 1.90; Ga 44: 2.61 -1.39 0.27; O 136: -1.55 -1.69 -1.89; Zn 57: -2.51 -1.75 -0.16; O 158: 1.80 0.45 -2.76; O 159: -1.29 0.65 -3.09; O 120: 3.36 -0.18 -0.83; In 16: 2.57 1.91 -1.34; O 112: 0.48 3.10 -1.52; Ga 36: -0.96 2.46 -2.54; O 95: -1.10 2.63 2.30; O 153: -0.42 -3.31 1.54; Ga 41: 0.58 -3.82 0.01", "about_this_form": ["The film doesn't go back once this defect is undone, so its changes include a lasting rearrangement."], "O": "atom 94", "is": "the most changed O within 4 Å", "neighbours_(and_how_many_O_each_metal_has)": "Ga at 1.90 Å (4 O), Ga at 1.99 Å (4 O), In at 2.19 Å (5 O), In at 2.54 Å (5 O)", "from_the_defect_Å": 2.11, "in_the_perfect_film": "Ga at 1.85 Å (4 O), Ga at 1.85 Å (4 O), In at 2.21 Å (6 O)", "moved_from_there_Å": 0.75, "initial-state_shift_in_r²SCAN_eV": 0.69, "of_which_the_change_from_the_perfect_film_eV": 0.8, "absorption_in_the_perfect_film": {"cross-section_in_Mb_at_every_0.5_eV_from_528_eV": {"r²SCAN, whole hole": "0.00 0.00 0.00 0.00 0.00 0.00 0.02 0.05 0.12 0.23 0.39 0.58 0.74 0.87 0.99 1.03 0.98 0.87 0.89 0.99 0.97 0.96 0.94 0.79 0.60 0.48 0.42 0.40 0.41 0.41 0.36 0.34 0.33 0.28 0.26 0.31 0.35 0.35 0.34 0.31 0.30", "r²SCAN, half a hole": "0.00 0.00 0.00 0.00 0.00 0.02 0.05 0.09 0.15 0.24 0.36 0.48 0.55 0.67 0.86 1.01 0.92 0.83 1.00 1.18 1.15 1.23 1.27 1.13 0.93 0.74 0.61 0.56 0.54 0.49 0.44 0.43 0.38 0.33 0.35 0.40 0.42 0.41 0.37 0.35 0.35", "LAK, whole hole": "0.00 0.00 0.00 0.00 0.00 0.00 0.02 0.06 0.12 0.22 0.38 0.56 0.72 0.87 0.98 1.01 0.95 0.83 0.85 0.96 0.94 0.93 0.92 0.76 0.59 0.47 0.41 0.39 0.41 0.40 0.35 0.33 0.32 0.27 0.26 0.30 0.33 0.34 0.33 0.30 0.29"}, "peaks_in_eV_(and_Mb)": {"r²SCAN, whole hole": "535.5 (1.03), 537.6 (1.00), 546.4 (0.35)", "r²SCAN, half a hole": "535.5 (1.01), 538.8 (1.28), 546.2 (0.42)", "LAK, whole hole": "535.4 (1.01), 537.6 (0.97), 546.5 (0.34)"}, "edge_eV": {"r²SCAN, whole hole": 532.58, "r²SCAN, half a hole": 532.56, "LAK, whole hole": 532.6}, "mean_energy_eV": {"r²SCAN, whole hole": 538.7, "r²SCAN, half a hole": 539.12, "LAK, whole hole": 538.69}}, "absorption_with_the_defect": {"cross-section_in_Mb_at_every_0.5_eV_from_528_eV": {"r²SCAN, whole hole": "0.00 0.00 0.00 0.00 0.00 0.01 0.03 0.11 0.30 0.57 0.76 0.82 0.77 0.75 0.79 0.84 0.82 0.80 0.82 0.87 0.97 0.96 0.78 0.64 0.56 0.45 0.36 0.34 0.35 0.36 0.36 0.37 0.37 0.36 0.36 0.38 0.40 0.41 0.40 0.38 0.35", "r²SCAN, half a hole": "0.00 0.00 0.00 0.00 0.00 0.02 0.08 0.21 0.38 0.55 0.67 0.75 0.79 0.75 0.80 0.85 0.86 0.88 0.91 1.01 1.15 1.18 1.09 0.96 0.78 0.58 0.50 0.48 0.47 0.44 0.44 0.45 0.44 0.42 0.43 0.45 0.48 0.48 0.45 0.41 0.40", "LAK, whole hole": "0.00 0.00 0.00 0.00 0.00 0.01 0.06 0.14 0.35 0.60 0.75 0.75 0.71 0.73 0.78 0.81 0.80 0.78 0.78 0.84 0.95 0.93 0.75 0.61 0.53 0.43 0.35 0.33 0.33 0.34 0.35 0.38 0.39 0.38 0.37 0.38 0.39 0.39 0.38 0.36 0.34"}, "peaks_in_eV_(and_Mb)": {"r²SCAN, whole hole": "533.4 (0.82), 535.5 (0.84), 538.2 (0.99), 546.5 (0.41)", "r²SCAN, half a hole": "533.9 (0.79), 538.4 (1.19), 546.3 (0.49)", "LAK, whole hole": "533.2 (0.77), 535.4 (0.81), 538.2 (0.97), 546.3 (0.40)"}, "edge_eV": {"r²SCAN, whole hole": 531.89, "r²SCAN, half a hole": 531.64, "LAK, whole hole": 531.8}, "mean_energy_eV": {"r²SCAN, whole hole": 538.62, "r²SCAN, half a hole": 538.86, "LAK, whole hole": 538.6}}, "change_from_the_perfect_film_eV": {"edge": {"r²SCAN, whole hole": -0.69, "r²SCAN, half a hole": -0.92, "LAK, whole hole": -0.8}, "mean energy": {"r²SCAN, whole hole": -0.08, "r²SCAN, half a hole": -0.26, "LAK, whole hole": -0.09}}, "run_times": ["r²SCAN ground state, with core levels and field gradients, in VASP, 2 runs (167 to 168 atoms): 508 to 762 s each on 16 vCPUs (Intel Xeon).", "r²SCAN single point with a core hole, and its absorption at that density, in VASP, 2 runs (167 to 168 atoms): 2,789 to 3,002 s each on 16 vCPUs (AMD EPYC).", "r²SCAN single point with half a core hole, and its absorption at that density, in VASP, 2 runs (167 to 168 atoms): 2,155 to 2,315 s each on 16 vCPUs (AMD EPYC).", "LAK single point with a core hole, and its absorption at that density, in VASP, 2 runs (167 to 168 atoms): 2,170 to 3,272 s each on 16 vCPUs (AMD EPYC, Intel Xeon).", "LAK ground state, with core levels and field gradients, in VASP, 2 runs (167 to 168 atoms): 636 to 656 s each on 16 vCPUs (Intel Xeon)."]}